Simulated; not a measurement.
{"formula": "AgTe2Se3", "space_group": "Immm", "property": "orbital make-up of the electronic states", "method": {"name": "r²SCAN+rVV10, with Löwdin's projections of the states", "program": "our DFT code", "known_error": "In our tests on 61 crystals, our DFT code and VASP agreed within 0.05 eV on a centre and 1 point on a share nine times in ten, but another choice of orbitals often changes a share by 10 to 60% of itself, and typically moves a centre by 0.1 eV, or by 0.3 for an early metal's d and 0.7 for a metal's p."}, "notes": ["Our DFT code projects the states on free atoms' orbitals, made orthogonal by Löwdin's method, and our own script averages over energy, so counts and shares are approximate.", "A shell's centre is the mean energy of the middle 80% of its filled states, over all its element's atoms, and its marks are the means around their 10% and 90% points. Its count includes its share of the bonds, so a formally empty shell has one too.", "Energies are from the Fermi level, and states are counted down to −12 eV, or −17 for Te 5s, Te 5p and Se 4p. A shell may have gaps between its marks, so its centre is a mean and needn't be a level. Weight in a distant band can pull a mark far out, and the centre too.", "Densities of states are of both spins, and are converged to about 5%, except beside narrow peaks and in dips. Those at the Fermi level are averaged over about 0.1 eV, so beside a steep edge they take in its tail.", "The rest of the states lies in shells that aren't named, such as most elements' outer s, or in no orbital, as between the atoms. Most metals' empty p shells aren't projected on, so their neighbours' counts and shares take in part of that weight.", "These states are calculated without spin–orbit coupling, which would split Se 4p and Te 5p."], "caution": "The crystal's structure or ground state is in some doubt; see the notes after the results.", "structure": {"cell": {"a": 3.991, "b": 5.663, "c": 13.179}, "sites": [["Ag", "2a", 0, 0, 0], ["Te", "4i", 0, 0, 0.3435], ["Se", "2d", 0.5, 0, 0.5], ["Se", "4j", 0.5, 0, 0.1396]], "relaxed_in": "r²SCAN+rVV10", "starting_structure": "a calculated one from the Alexandria database"}, "values": {"filled_shells": {"Ag 4d": {"electrons_per_atom": 9.7, "centre_eV": -4.28, "lower_mark_eV": -5.3, "upper_mark_eV": -2.7}, "Te 5s": {"electrons_per_atom": 1.9, "centre_eV": -11.26, "lower_mark_eV": -14.2, "upper_mark_eV": -6.6}, "Te 5p": {"electrons_per_atom": 3.8, "centre_eV": -3.16, "lower_mark_eV": -7.5, "upper_mark_eV": -0.6}, "Se 4p": {"electrons_per_atom": 4.4, "centre_eV": -3.44, "lower_mark_eV": -6.3, "upper_mark_eV": -0.9}}, "states_at_the_fermi_level_per_eV_per_atom": 0.41, "mean_states_per_eV_per_atom_in_ranges_from_the_fermi_level": {"−1.5 to 0 eV": 0.59, "−0.3 to 0 eV": 0.48, "0 to 0.3 eV": 0.4, "0 to 1.5 eV": 0.35}, "shares_at_the_fermi_level_percent": {"Se 4p": 53, "Te 5p": 32, "Ag 4d": 8, "Te 5s": 2, "the rest": 5}, "states_at_the_fermi_level_per_eV_per_atom_of_its_element": {"Ag 4d": 0.21, "Te 5s": 0.02, "Te 5p": 0.4, "Se 4p": 0.43}}, "ground_state": {"method": "r²SCAN+rVV10", "program": "our DFT code", "energy_above_hull_meV_per_atom": 71, "magnetic_order": "none"}, "notes_on_the_results": {"notes": ["Within 1.5 eV of the Fermi level the density of states, per eV and atom and averaged over about 0.1 eV, is highest (0.68) at −0.40 eV. Within 1.5 eV of the Fermi level it is lowest (0.20) at +1.05 eV.", "The remaining notes are on the crystal's structure and ground state.", "Another structure of this formula, one from Alexandria in space group I4/mmm, lies 27 meV per atom below the crystal."]}, "run_times": {"this_property": ["Our DFT code, r²SCAN+rVV10 single point with density of states (6 atoms, 9×9×9 k-mesh, 17×17×17 k-mesh for the density of states): 36 s on 16 vCPUs (Intel Xeon)."]}}